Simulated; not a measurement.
{"formula": "TlPdIO6", "space_group": "P312", "property": "effective masses", "method": {"name": "r²SCAN without spin–orbit coupling or phonons, as the bare bands' conductivity masses, averaged over each edge's carriers at 300 K", "program": "The DFT code and BoltzTraP2 26.3.1", "known_error": "In our tests against HSE06 with spin–orbit coupling, r²SCAN's mean masses were 8% off for the electrons of 12 semiconductors and 13% off for the holes of nine, which were mostly too light."}, "notes": ["A carrier's mass is the harmonic mean over directions.", "The distance to the next band is the least at one k-point, among the states within 0.1 eV of the edge.", "Spin–orbit coupling on its heavy atoms can change the masses markedly.", "Coordinates of k are in the reciprocal axes of the conventional cell.", "The remaining notes are on the crystal's structure and ground state.", "In our tests on compounds of Rh, Ir, Pd, Pt or Au with oxygen or a halogen, the gap in r²SCAN was typically 30 to 50% narrower than HSE06's, which may itself be too wide."], "values": {"electron_mass_mₑ": 1.5, "electron_masses_by_direction_mₑ": {"in the ab plane": 1.2, "along c": 2.7}, "electron_density_of_states_mass_mₑ": 2.2, "effective_density_of_conduction_states_at_300_K_per_cm3": 8.4e+19, "conduction_bottom_at": "near k = (0.66, −0.33, 0.41)", "distance_to_the_next_conduction_band_eV": 0.58, "hole_mass_mₑ": 0.76, "hole_masses_by_direction_mₑ": {"in the ab plane": 1.4, "along c": 0.4}, "hole_density_of_states_mass_mₑ": 0.86, "effective_density_of_valence_states_at_300_K_per_cm3": 2e+19, "valence_top_at": "A", "distance_to_the_next_valence_band_eV": 0.54}, "structure": {"cell": {"a": 5.158, "c": 6.268}, "sites": [["Tl", "1a", 0, 0, 0], ["Pd", "1d", "1/3", "2/3", 0.5], ["I", "1f", "2/3", "1/3", 0.5], ["O", "6l", 0.3777, 0.0148, 0.6714]], "relaxed_in": "r²SCAN", "starting_structure": "a calculated one from the Alexandria database"}, "ground_state": {"method": "r²SCAN", "program": "dft", "energy_above_hull_meV_per_atom": 61, "magnetic_order": "none"}, "run_times": {"this_property": ["r²SCAN single point with band energies, 4 runs (9 atoms, 81 k-points): from 7 s (bands at 1 k-point) to 19 s (bands at 90 k-points) on 4 vCPUs (Intel Xeon), summing to 50 s.", "r²SCAN single point with band energies, 3 runs (9 atoms, 81 k-points): from 6 s to 17 s (both of those: bands at 320 k-points) on 16 vCPUs, summing to 38 s.", "BoltzTraP2, band interpolation and Boltzmann transport (9 atoms, 3 bands, 350 irreducible k-points): 31 s on 4 vCPUs (AMD EPYC).", "Together these used 16 vCPU-minutes."]}}